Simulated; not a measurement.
{"material": "amorphous Ga₂Si₂O₇ on InGaAs₂", "family": "amorphous insulators on silicon, germanium and other cubic channels", "design": {"channel": "InGaAs2", "host": "Si", "guest": "Ga", "share": 0.5, "nitrogen": 0}, "what": "one periodic stack of amorphous Ga₂Si₂O₇ and InGaAs₂(001), with two interfaces", "formula": "Ga54In24As40O117Si30", "method": "A stack is periodic, with two abrupt interfaces on InGaAs₂(001), and has no native oxide, interlayer, hydrogen or fixed charge. Both of the channel's faces end in Ga and In. The insulator has just enough extra anions to take the electrons of the faces' cut bonds. The channel is an unstrained, ordered cell of eight atoms, and not a random alloy. The insulator was melted and quenched between the faces by the learned potential PET-MAD, with every mass set to 25 u, under restraints that keep the channel whole, its back bonds free of anions, the anions apart and the film unpolarised. Then r²SCAN relaxed it for up to about eight steps at one k-point, with the channel's inner planes held, and lined up the two sides by the potentials at their atoms. The insulator's edges are medians over 6 cells of the glass alone, which PET-MAD quenched and r²SCAN relaxed. They are from PBE0 with 1/ε∞ of exact exchange, in one snapshot of PET-MAD's zero-point and 300 K vibrations. The channel's edges are HSE06's at r²SCAN's lattice, with the valence edge raised as spin–orbit coupling raises r²SCAN's. The code is our DFT code, but for the channel's lattice and spin–orbit shift and the glass's ε∞, which are VASP's.", "check_against_measurements": {"summary": "This method failed its check, against internal photoemission from one group on 12 channels and photoemission from seven groups on silicon. Between channels, a change in the insulator's conduction edge over the channel's valence edge was 0.68 eV off (root mean square), where 0.5 was allowed and predicting no change gives 0.70. A change of insulator was 0.69 eV off for electrons, against 0.64, and 0.87 for holes, against 0.92. Without silica, both were about twice as far off as predicting no change. Against internal photoemission, the conduction edges of insulators other than silica lay 0.5 eV too low on silicon, on average, and 0.5 eV too high on germanium. Barriers for holes were 0.7 eV too high on average, and Al₂O₃'s and HfO₂'s on silicon 0.9 to 2.3 eV too high. Nine of the alloy channels weren't compared, SiGe among them. The channel's gap, which the barrier for electrons subtracts, is unchecked, as are the density, the permittivity and the bonds.", "properties": {}}, "caveats": ["The potential feels no long-range field, and it sets where the ions near the interface end up, and so the interface's dipole. Melting eight pairs again in r²SCAN moved their mean barriers by up to 0.7 eV, and the standard errors leave that out.", "A stack has a gap if r²SCAN gives it over 0.3 eV at its one k-point. The others are averaged in, and the mean is unsound if they are the majority.", "By our own rule, a cell is partly crystallised if its cations' strongest Bragg peak is over half a perfect crystal's. Glassy ones have 0.15 to 0.4 of it, and some lie between.", "The hybrid's gaps of these glasses can miss those of real films by about 2 eV either way. Silica's is 9.9 eV against a measured 8.9 (Afanas'ev and Stesmans, 2000)."], "this_stack": {"electron_barrier_ev": 3.104, "hole_barrier_ev": 3.212, "r2scan_gap_at_one_k_point_ev": 1.563}, "mean_of_all_stacks": {"electron_barrier_ev": 2.518, "hole_barrier_ev": 3.799, "percent_with_a_gap": 100.0}, "partly_crystallised": false, "strongest_bragg_peak_of_the_cations": 0.23, "mean_atom_of_the_channel_faces": {"bonds_to_insulator_anions": 2.188, "bonds_to_insulator_cations": 0.188, "bonds_along_the_face": 0.0, "share_with_under_four_bonds": 0.125}, "largest_force_left_ev_angstrom": 0.099, "quench_ps": 13.8, "structure_from_learned_potential": {"lattice_angstrom": [[11.782, 0.0, 0.0], [0.0, 11.782, 0.0], [0.0, 0.0, 34.652]], "sites_fractional": [["Ga", 0.03, 0.0188, 0.4133], ["In", 0.2405, 0.2599, 0.4304], ["Ga", 0.9871, 0.499, 0.423], ["In", 0.2716, 0.7764, 0.4321], ["Ga", 0.5405, 0.0529, 0.4175], ["In", 0.7552, 0.2757, 0.4204], ["Ga", 0.5276, 0.5365, 0.4239], ["In", 0.7447, 0.7528, 0.4208], ["As", 0.1118, 0.3772, 0.3826], ["As", 0.3886, 0.1508, 0.3843], ["As", 0.1278, 0.8677, 0.3804], ["As", 0.3874, 0.6416, 0.3852], ["As", 0.6189, 0.3934, 0.3789], ["As", 0.8929, 0.142, 0.381], ["As", 0.6177, 0.8901, 0.3821], ["As", 0.89, 0.6378, 0.3808], ["Ga", 0.006, 0.2582, 0.3378], ["In", 0.2598, 0.0071, 0.3415], ["Ga", 0.0061, 0.7549, 0.3383], ["In", 0.253, 0.5061, 0.3425], ["Ga", 0.5071, 0.2611, 0.3389], ["In", 0.7594, 0.01, 0.3396], ["Ga", 0.5002, 0.7565, 0.3399], ["In", 0.7597, 0.5093, 0.3383], ["As", 0.1151, 0.125, 0.2975], ["As", 0.385, 0.375, 0.2975], ["As", 0.1151, 0.625, 0.2975], ["As", 0.385, 0.875, 0.2975], ["As", 0.6151, 0.125, 0.2975], ["As", 0.885, 0.375, 0.2975], ["As", 0.6151, 0.625, 0.2975], ["As", 0.885, 0.875, 0.2975], ["Ga", 0.0, 0.0, 0.255], ["In", 0.25, 0.25, 0.255], ["Ga", 0.0, 0.5, 0.255], ["In", 0.25, 0.75, 0.255], ["Ga", 0.5, 0.0, 0.255], ["In", 0.75, 0.25, 0.255], ["Ga", 0.5, 0.5, 0.255], ["In", 0.75, 0.75, 0.255], ["As", 0.1151, 0.375, 0.2125], ["As", 0.385, 0.125, 0.2125], ["As", 0.1151, 0.875, 0.2125], ["As", 0.385, 0.625, 0.2125], ["As", 0.6151, 0.375, 0.2125], ["As", 0.885, 0.125, 0.2125], ["As", 0.6151, 0.875, 0.2125], ["As", 0.885, 0.625, 0.2125], ["Ga", 0.0, 0.25, 0.17], ["In", 0.25, 0.0, 0.17], ["Ga", 0.0, 0.75, 0.17], ["In", 0.25, 0.5, 0.17], ["Ga", 0.5, 0.25, 0.17], ["In", 0.75, 0.0, 0.17], ["Ga", 0.5, 0.75, 0.17], ["In", 0.75, 0.5, 0.17], ["As", 0.1151, 0.125, 0.1275], ["As", 0.385, 0.375, 0.1275], ["As", 0.1151, 0.625, 0.1275], ["As", 0.385, 0.875, 0.1275], ["As", 0.6151, 0.125, 0.1275], ["As", 0.885, 0.375, 0.1275], ["As", 0.6151, 0.625, 0.1275], ["As", 0.885, 0.875, 0.1275], ["Ga", 0.0053, 0.9978, 0.0845], ["In", 0.2532, 0.2446, 0.0852], ["Ga", 0.9978, 0.497, 0.0835], ["In", 0.2529, 0.7483, 0.0886], ["Ga", 0.501, 0.0082, 0.0837], ["In", 0.7603, 0.2395, 0.0833], ["Ga", 0.5082, 0.4959, 0.0872], ["In", 0.7561, 0.7436, 0.0841], ["As", 0.1211, 0.3718, 0.0437], ["As", 0.3871, 0.1298, 0.0388], ["As", 0.1364, 0.8783, 0.0447], ["As", 0.3852, 0.6204, 0.048], ["As", 0.629, 0.3798, 0.0457], ["As", 0.8955, 0.111, 0.0377], ["As", 0.6348, 0.8874, 0.0416], ["As", 0.884, 0.6191, 0.0381], ["Ga", 0.0343, 0.227, 0.9999], ["In", 0.2672, 0.9885, 0.9944], ["Ga", 0.0306, 0.7411, 0.0068], ["In", 0.2492, 0.5066, 0.0023], ["Ga", 0.4889, 0.2905, 0.004], ["In", 0.7837, 0.9759, 0.9878], ["Ga", 0.4814, 0.7755, 0.0184], ["In", 0.7394, 0.4934, 0.9918], ["O", 0.413, 0.0666, 0.773], ["O", 0.3518, 0.6894, 0.7212], ["O", 0.8578, 0.5088, 0.8482], ["O", 0.613, 0.6519, 0.4456], ["Ga", 0.6187, 0.3374, 0.6126], ["O", 0.8923, 0.3925, 0.5204], ["O", 0.9999, 0.7285, 0.8482], ["O", 0.8553, 0.9146, 0.5989], ["O", 0.7144, 0.3195, 0.4795], ["O", 0.5222, 0.7579, 0.7612], ["O", 0.9399, 0.7238, 0.6235], ["O", 0.6433, 0.8952, 0.8054], ["O", 0.9906, 0.1631, 0.4961], ["Ga", 0.876, 0.5781, 0.8994], ["O", 0.6765, 0.8834, 0.8774], ["Si", 0.232, 0.0286, 0.4721], ["Si", 0.849, 0.3646, 0.8466], ["O", 0.291, 0.9053, 0.7204], ["Ga", 0.3003, 0.3738, 0.9152], ["Si", 0.6187, 0.962, 0.8451], ["Ga", 0.2791, 0.6503, 0.5393], ["O", 0.1933, 0.8544, 0.8638], ["O", 0.4595, 0.9859, 0.6794], ["Ga", 0.608, 0.9049, 0.6809], ["Si", 0.0633, 0.2778, 0.6994], ["Ga", 0.4974, 0.0704, 0.7318], ["Si", 0.8425, 0.7691, 0.5962], ["Si", 0.8645, 0.7495, 0.7475], ["O", 0.635, 0.9911, 0.5684], ["Si", 0.1074, 0.6491, 0.4925], ["Si", 0.6974, 0.7876, 0.909], ["Ga", 0.4821, 0.5288, 0.6638], ["Si", 0.6654, 0.1954, 0.9418], ["O", 0.5134, 0.2295, 0.8332], ["O", 0.1033, 0.5438, 0.8132], ["O", 0.6074, 0.5321, 0.9572], ["Si", 0.4046, 0.7498, 0.6138], ["Si", 0.4777, 0.5053, 0.9488], ["Si", 0.6377, 0.2164, 0.8515], ["Si", 0.112, 0.2597, 0.589], ["Si", 0.3379, 0.92, 0.6774], ["Ga", 0.1394, 0.4887, 0.8608], ["O", 0.46, 0.6304, 0.6255], ["O", 0.6097, 0.9565, 0.7335], ["Si", 0.9979, 0.0276, 0.496], ["Ga", 0.1786, 0.2056, 0.8522], ["Ga", 0.6595, 0.1834, 0.4979], ["O", 0.7585, 0.291, 0.958], ["O", 0.7785, 0.1588, 0.5334], ["O", 0.5869, 0.1884, 0.6014], ["O", 0.3764, 0.2288, 0.6496], ["O", 0.4806, 0.4321, 0.4573], ["O", 0.5428, 0.4379, 0.5822], ["O", 0.7504, 0.6719, 0.8945], ["O", 0.0295, 0.7603, 0.4882], ["O", 0.3128, 0.1295, 0.4881], ["Ga", 0.1995, 0.4739, 0.633], ["O", 0.846, 0.4804, 0.9428], ["Si", 0.4899, 0.6954, 0.7207], ["O", 0.3294, 0.7977, 0.6524], ["Si", 0.6278, 0.8459, 0.7631], ["Si", 0.1716, 0.8478, 0.7363], ["O", 0.3894, 0.5387, 0.5314], ["Ga", 0.315, 0.9601, 0.8821], ["O", 0.1367, 0.161, 0.7019], ["O", 0.7249, 0.313, 0.8353], ["Si", 0.4152, 0.4431, 0.5672], ["O", 0.7957, 0.8427, 0.9389], ["Si", 0.9912, 0.9706, 0.7793], ["Si", 0.1991, 0.1409, 0.9333], ["O", 0.9101, 0.8666, 0.7667], ["O", 0.3749, 0.3397, 0.7152], ["O", 0.9741, 0.9889, 0.659], ["O", 0.711, 0.7555, 0.6075], ["O", 0.1156, 0.1548, 0.8975], ["O", 0.1572, 0.154, 0.617], ["O", 0.7424, 0.9557, 0.6645], ["Si", 0.4429, 0.7637, 0.9372], ["Ga", 0.1005, 0.0746, 0.6619], ["Si", 0.4565, 0.2787, 0.6831], ["O", 0.023, 0.5026, 0.8975], ["Si", 0.272, 0.4294, 0.7116], ["O", 0.2659, 0.0121, 0.9323], ["Ga", 0.8754, 0.2603, 0.6246], ["O", 0.4049, 0.8379, 0.976], ["Si", 0.8503, 0.9916, 0.64], ["Ga", 0.2267, 0.6147, 0.7836], ["O", 0.238, 0.5016, 0.7478], ["Ga", 0.368, 0.4273, 0.4909], ["Si", 0.5425, 0.1028, 0.5697], ["O", 0.9811, 0.3015, 0.9585], ["O", 0.1321, 0.9912, 0.5024], ["O", 0.7212, 0.0713, 0.9449], ["O", 0.9092, 0.718, 0.7053], ["O", 0.5349, 0.5687, 0.7107], ["O", 0.5407, 0.1923, 0.7041], ["O", 0.2978, 0.2338, 0.9371], ["Si", 0.8715, 0.3435, 0.936], ["O", 0.7669, 0.3605, 0.618], ["O", 0.2996, 0.094, 0.8543], ["Ga", 0.2519, 0.676, 0.6823], ["O", 0.5534, 0.2057, 0.9677], ["O", 0.4395, 0.4397, 0.9106], ["Ga", 0.8991, 0.8082, 0.5087], ["O", 0.4136, 0.6328, 0.948], ["O", 0.0063, 0.3138, 0.7386], ["O", 0.6795, 0.0851, 0.8424], ["O", 0.8239, 0.1088, 0.6151], ["O", 0.3298, 0.6497, 0.8204], ["O", 0.7296, 0.7766, 0.7437], ["O", 0.1334, 0.7863, 0.6944], ["O", 0.138, 0.125, 0.9765], ["Ga", 0.4255, 0.1079, 0.8221], ["O", 0.9713, 0.8631, 0.9765], ["O", 0.2391, 0.3674, 0.4747], ["O", 0.7372, 0.5403, 0.5017], ["O", 0.2228, 0.3591, 0.8684], ["O", 0.1608, 0.3789, 0.6876], ["O", 0.0998, 0.9558, 0.75], ["O", 0.0732, 0.5593, 0.4598], ["Ga", 0.6085, 0.82, 0.5748], ["O", 0.5768, 0.7498, 0.5304], ["O", 0.9527, 0.9734, 0.4559], ["O", 0.5403, 0.7714, 0.6853], ["O", 0.1601, 0.0931, 0.4361], ["O", 0.3168, 0.4588, 0.5979], ["O", 0.9112, 0.965, 0.5274], ["O", 0.3175, 0.5109, 0.6741], ["O", 0.4016, 0.3338, 0.5363], ["O", 0.4207, 0.4274, 0.9852], ["O", 0.3958, 0.0964, 0.5757], ["O", 0.1035, 0.3805, 0.6091], ["O", 0.1342, 0.6473, 0.982], ["O", 0.9638, 0.6865, 0.9303], ["Ga", 0.9148, 0.2473, 0.5305], ["O", 0.9759, 0.2336, 0.5796], ["O", 0.5327, 0.378, 0.6594], ["O", 0.1676, 0.7511, 0.7683], ["O", 0.3154, 0.7378, 0.5789], ["O", 0.6355, 0.2277, 0.8981], ["O", 0.4896, 0.8537, 0.606], ["O", 0.1889, 0.2407, 0.5519], ["O", 0.8701, 0.3189, 0.8907], ["O", 0.8592, 0.4283, 0.4445], ["Si", 0.8013, 0.4298, 0.4888], ["Ga", 0.0123, 0.708, 0.6683], ["O", 0.4814, 0.979, 0.8527], ["O", 0.5793, 0.7779, 0.9337], ["O", 0.3129, 0.93, 0.4559], ["O", 0.857, 0.7364, 0.5518], ["O", 0.6445, 0.1272, 0.4475], ["Ga", 0.6666, 0.6751, 0.498], ["O", 0.3756, 0.8082, 0.8986], ["O", 0.9389, 0.0939, 0.7755], ["Ga", 0.9582, 0.6069, 0.817], ["O", 0.8829, 0.6424, 0.7752], ["Ga", 0.3145, 0.1191, 0.6224], ["O", 0.0277, 0.9466, 0.8244], ["Ga", 0.2817, 0.7179, 0.8625], ["Ga", 0.3264, 0.1968, 0.5347], ["Si", 0.9357, 0.8205, 0.9335], ["O", 0.9921, 0.8909, 0.8985], ["Ga", 0.0098, 0.2311, 0.7832], ["O", 0.9478, 0.3268, 0.8191], ["Ga", 0.796, 0.0318, 0.5648], ["O", 0.2069, 0.4604, 0.9475], ["O", 0.2084, 0.611, 0.8903], ["Si", 0.0502, 0.8526, 0.8568], ["O", 0.1501, 0.2085, 0.8029], ["O", 0.9772, 0.2525, 0.6632], ["Ga", 0.1115, 0.5845, 0.9329], ["O", 0.2526, 0.0011, 0.6518], ["O", 0.7737, 0.7835, 0.4784], ["O", 0.536, 0.1457, 0.5251], ["O", 0.1323, 0.6026, 0.5357], ["O", 0.137, 0.6099, 0.6531], ["O", 0.244, 0.6914, 0.4841]]}, "structure_after_r2scan": {"lattice_angstrom": [[11.782, 0.0, 0.0], [0.0, 11.782, 0.0], [0.0, 0.0, 34.652]], "sites_fractional": [["Ga", 0.0167, 0.0072, 0.4133], ["In", 0.2317, 0.245, 0.4314], ["Ga", 0.9755, 0.485, 0.4229], ["In", 0.259, 0.7623, 0.4343], ["Ga", 0.5329, 0.0411, 0.4174], ["In", 0.7463, 0.261, 0.4217], ["Ga", 0.5195, 0.5255, 0.4249], ["In", 0.7388, 0.7445, 0.4224], ["As", 0.1064, 0.368, 0.3834], ["As", 0.3827, 0.1427, 0.3845], ["As", 0.1205, 0.8582, 0.3811], ["As", 0.3809, 0.635, 0.3861], ["As", 0.6122, 0.3836, 0.3803], ["As", 0.8869, 0.1363, 0.3809], ["As", 0.6132, 0.8811, 0.3822], ["As", 0.8842, 0.6308, 0.3818], ["Ga", 0.0015, 0.2535, 0.3377], ["In", 0.2531, 0.9994, 0.3423], ["Ga", 0.9998, 0.7484, 0.3384], ["In", 0.2475, 0.5003, 0.3433], ["Ga", 0.5018, 0.2553, 0.3391], ["In", 0.7537, 0.0039, 0.3399], ["Ga", 0.495, 0.7502, 0.3402], ["In", 0.7527, 0.5024, 0.3394], ["As", 0.1151, 0.125, 0.2975], ["As", 0.385, 0.375, 0.2975], ["As", 0.1151, 0.625, 0.2975], ["As", 0.385, 0.875, 0.2975], ["As", 0.6151, 0.125, 0.2975], ["As", 0.885, 0.375, 0.2975], ["As", 0.6151, 0.625, 0.2975], ["As", 0.885, 0.875, 0.2975], ["Ga", 0.0, 0.0, 0.255], ["In", 0.25, 0.25, 0.255], ["Ga", 0.0, 0.5, 0.255], ["In", 0.25, 0.75, 0.255], ["Ga", 0.5, 0.0, 0.255], ["In", 0.75, 0.25, 0.255], ["Ga", 0.5, 0.5, 0.255], ["In", 0.75, 0.75, 0.255], ["As", 0.1151, 0.375, 0.2125], ["As", 0.385, 0.125, 0.2125], ["As", 0.1151, 0.875, 0.2125], ["As", 0.385, 0.625, 0.2125], ["As", 0.6151, 0.375, 0.2125], ["As", 0.885, 0.125, 0.2125], ["As", 0.6151, 0.875, 0.2125], ["As", 0.885, 0.625, 0.2125], ["Ga", 0.0, 0.25, 0.17], ["In", 0.25, 0.0, 0.17], ["Ga", 0.0, 0.75, 0.17], ["In", 0.25, 0.5, 0.17], ["Ga", 0.5, 0.25, 0.17], ["In", 0.75, 0.0, 0.17], ["Ga", 0.5, 0.75, 0.17], ["In", 0.75, 0.5, 0.17], ["As", 0.1151, 0.125, 0.1275], ["As", 0.385, 0.375, 0.1275], ["As", 0.1151, 0.625, 0.1275], ["As", 0.385, 0.875, 0.1275], ["As", 0.6151, 0.125, 0.1275], ["As", 0.885, 0.375, 0.1275], ["As", 0.6151, 0.625, 0.1275], ["As", 0.885, 0.875, 0.1275], ["Ga", 0.0052, 0.9964, 0.0845], ["In", 0.2503, 0.2461, 0.085], ["Ga", 0.9966, 0.4962, 0.0833], ["In", 0.2535, 0.7471, 0.0878], ["Ga", 0.5002, 0.0063, 0.0839], ["In", 0.7602, 0.239, 0.0834], ["Ga", 0.5079, 0.4948, 0.0874], ["In", 0.7549, 0.7439, 0.0838], ["As", 0.1153, 0.3687, 0.043], ["As", 0.3785, 0.1205, 0.0399], ["As", 0.1297, 0.8722, 0.0441], ["As", 0.3838, 0.6142, 0.0472], ["As", 0.6209, 0.3721, 0.0461], ["As", 0.8915, 0.1071, 0.0385], ["As", 0.6315, 0.8862, 0.0409], ["As", 0.8763, 0.6117, 0.0377], ["Ga", 0.0296, 0.2198, 0.9999], ["In", 0.2625, 0.9772, 0.994], ["Ga", 0.0217, 0.7343, 0.0069], ["In", 0.2434, 0.5039, 0.0015], ["Ga", 0.4801, 0.2763, 0.0051], ["In", 0.7852, 0.9678, 0.9882], ["Ga", 0.4808, 0.7697, 0.0182], ["In", 0.7268, 0.4839, 0.9918], ["O", 0.3928, 0.0479, 0.7749], ["O", 0.3265, 0.6689, 0.7231], ["O", 0.838, 0.4934, 0.85], ["O", 0.6048, 0.643, 0.4449], ["Ga", 0.5964, 0.3156, 0.6147], ["O", 0.8791, 0.3758, 0.5216], ["O", 0.9856, 0.7109, 0.8495], ["O", 0.831, 0.8921, 0.5996], ["O", 0.703, 0.3046, 0.4806], ["O", 0.4967, 0.7348, 0.7631], ["O", 0.9131, 0.7019, 0.6263], ["O", 0.6106, 0.8776, 0.8076], ["O", 0.9649, 0.1465, 0.4952], ["Ga", 0.8607, 0.5647, 0.9004], ["O", 0.6462, 0.8667, 0.8798], ["Si", 0.2133, 0.0155, 0.4729], ["Si", 0.8252, 0.3499, 0.8477], ["O", 0.2654, 0.886, 0.7214], ["Ga", 0.283, 0.3604, 0.9157], ["Si", 0.5899, 0.9452, 0.8473], ["Ga", 0.2576, 0.6315, 0.5412], ["O", 0.1799, 0.8379, 0.8642], ["O", 0.4363, 0.9616, 0.6808], ["Ga", 0.585, 0.8806, 0.6824], ["Si", 0.043, 0.252, 0.6998], ["Ga", 0.4735, 0.0469, 0.7327], ["Si", 0.8191, 0.7465, 0.5975], ["Si", 0.8402, 0.7309, 0.7506], ["O", 0.6124, 0.9709, 0.5683], ["Si", 0.0908, 0.6324, 0.4932], ["Si", 0.6799, 0.7719, 0.9106], ["Ga", 0.4585, 0.5058, 0.6652], ["Si", 0.6565, 0.1793, 0.9437], ["O", 0.4876, 0.2164, 0.8364], ["O", 0.084, 0.5253, 0.8139], ["O", 0.5954, 0.5136, 0.9557], ["Si", 0.3815, 0.7278, 0.6155], ["Si", 0.4647, 0.4882, 0.949], ["Si", 0.612, 0.2015, 0.8546], ["Si", 0.0898, 0.2387, 0.5895], ["Si", 0.3135, 0.8979, 0.6785], ["Ga", 0.1245, 0.4759, 0.8616], ["O", 0.4345, 0.6071, 0.6267], ["O", 0.585, 0.9329, 0.7351], ["Si", 0.9766, 0.011, 0.4955], ["Ga", 0.1555, 0.192, 0.8538], ["Ga", 0.644, 0.1689, 0.4986], ["O", 0.7472, 0.2781, 0.9586], ["O", 0.7585, 0.1417, 0.5354], ["O", 0.5651, 0.168, 0.6017], ["O", 0.3537, 0.2038, 0.6508], ["O", 0.4801, 0.431, 0.4626], ["O", 0.5206, 0.4188, 0.5855], ["O", 0.7358, 0.6589, 0.8948], ["O", 0.0119, 0.743, 0.489], ["O", 0.2928, 0.1181, 0.4887], ["Ga", 0.1739, 0.4495, 0.6353], ["O", 0.8338, 0.467, 0.9435], ["Si", 0.4649, 0.672, 0.7227], ["O", 0.3068, 0.7743, 0.6543], ["Si", 0.6009, 0.8241, 0.7655], ["Si", 0.1462, 0.8272, 0.7372], ["O", 0.3688, 0.5208, 0.5354], ["Ga", 0.3018, 0.9456, 0.8819], ["O", 0.118, 0.1365, 0.702], ["O", 0.6994, 0.298, 0.8387], ["Si", 0.3929, 0.423, 0.5703], ["O", 0.7802, 0.8293, 0.9385], ["Si", 0.9675, 0.9508, 0.7809], ["Si", 0.1871, 0.1271, 0.9338], ["O", 0.8827, 0.8474, 0.7708], ["O", 0.3514, 0.3164, 0.7163], ["O", 0.9517, 0.9653, 0.6595], ["O", 0.6868, 0.7325, 0.6076], ["O", 0.097, 0.1431, 0.9], ["O", 0.1368, 0.1322, 0.6169], ["O", 0.7198, 0.9307, 0.666], ["Si", 0.428, 0.7457, 0.9388], ["Ga", 0.0773, 0.0528, 0.6615], ["Si", 0.4329, 0.255, 0.6842], ["O", 0.0079, 0.4912, 0.898], ["Si", 0.2493, 0.4068, 0.7128], ["O", 0.2535, 0.9982, 0.9321], ["Ga", 0.8546, 0.2361, 0.6254], ["O", 0.3924, 0.8245, 0.977], ["Si", 0.8269, 0.9678, 0.641], ["Ga", 0.2065, 0.5959, 0.7839], ["O", 0.2156, 0.4792, 0.7489], ["Ga", 0.3614, 0.4141, 0.4929], ["Si", 0.5218, 0.0842, 0.5692], ["O", 0.9702, 0.2904, 0.9588], ["O", 0.1116, 0.9783, 0.5024], ["O", 0.7207, 0.0591, 0.9447], ["O", 0.8857, 0.7052, 0.708], ["O", 0.5073, 0.5446, 0.7127], ["O", 0.5168, 0.1689, 0.7054], ["O", 0.2872, 0.219, 0.9365], ["Si", 0.8595, 0.3302, 0.9365], ["O", 0.7452, 0.3359, 0.6203], ["O", 0.2742, 0.0805, 0.8545], ["Ga", 0.2276, 0.6531, 0.6838], ["O", 0.5512, 0.1817, 0.973], ["O", 0.4223, 0.426, 0.9107], ["Ga", 0.8837, 0.7903, 0.5113], ["O", 0.3983, 0.6152, 0.9506], ["O", 0.9829, 0.289, 0.7383], ["O", 0.6495, 0.0687, 0.8447], ["O", 0.801, 0.0857, 0.6165], ["O", 0.3102, 0.6316, 0.8203], ["O", 0.7046, 0.7547, 0.7476], ["O", 0.1103, 0.7645, 0.6954], ["O", 0.1308, 0.1139, 0.9778], ["Ga", 0.3994, 0.0976, 0.8231], ["O", 0.9532, 0.8543, 0.9768], ["O", 0.2346, 0.3584, 0.4738], ["O", 0.7283, 0.5277, 0.5009], ["O", 0.2047, 0.3446, 0.8691], ["O", 0.1388, 0.3552, 0.6883], ["O", 0.0714, 0.9339, 0.7498], ["O", 0.0607, 0.5432, 0.4601], ["Ga", 0.5852, 0.7993, 0.5751], ["O", 0.558, 0.7301, 0.5302], ["O", 0.9358, 0.9573, 0.4547], ["O", 0.5183, 0.7467, 0.6874], ["O", 0.1458, 0.0808, 0.4363], ["O", 0.2927, 0.4295, 0.6007], ["O", 0.8923, 0.9481, 0.5277], ["O", 0.2938, 0.4895, 0.6756], ["O", 0.3841, 0.3157, 0.5382], ["O", 0.4108, 0.4116, 0.9859], ["O", 0.3754, 0.0775, 0.5755], ["O", 0.0779, 0.3584, 0.6102], ["O", 0.1255, 0.6417, 0.9814], ["O", 0.9479, 0.6728, 0.9324], ["Ga", 0.8944, 0.2292, 0.5313], ["O", 0.9542, 0.2095, 0.5804], ["O", 0.5091, 0.3547, 0.6612], ["O", 0.1426, 0.7311, 0.7694], ["O", 0.2898, 0.7186, 0.5813], ["O", 0.6123, 0.2111, 0.9013], ["O", 0.4677, 0.8306, 0.6074], ["O", 0.1661, 0.224, 0.552], ["O", 0.8554, 0.304, 0.8912], ["O", 0.8492, 0.4118, 0.445], ["Si", 0.7903, 0.4148, 0.4894], ["Ga", 0.9873, 0.6864, 0.6708], ["O", 0.4525, 0.9642, 0.8552], ["O", 0.5657, 0.7568, 0.9372], ["O", 0.2955, 0.9166, 0.458], ["O", 0.8396, 0.7147, 0.5533], ["O", 0.6353, 0.1143, 0.4479], ["Ga", 0.6526, 0.6604, 0.4979], ["O", 0.3621, 0.7883, 0.9], ["O", 0.9141, 0.0739, 0.7774], ["Ga", 0.9401, 0.5892, 0.8186], ["O", 0.8615, 0.622, 0.7773], ["Ga", 0.2933, 0.0953, 0.6225], ["O", 0.0123, 0.9289, 0.8252], ["Ga", 0.2683, 0.7017, 0.8631], ["Ga", 0.3052, 0.1817, 0.5358], ["Si", 0.9193, 0.807, 0.9338], ["O", 0.9798, 0.8747, 0.8992], ["Ga", 0.9829, 0.2123, 0.7842], ["O", 0.9154, 0.3123, 0.8171], ["Ga", 0.7741, 0.0125, 0.5658], ["O", 0.19, 0.4457, 0.9488], ["O", 0.1961, 0.5948, 0.8912], ["Si", 0.0367, 0.8353, 0.8575], ["O", 0.1227, 0.1949, 0.8048], ["O", 0.9583, 0.224, 0.6634], ["Ga", 0.0974, 0.572, 0.9335], ["O", 0.2303, 0.9775, 0.6517], ["O", 0.7585, 0.7723, 0.4804], ["O", 0.5188, 0.1291, 0.5249], ["O", 0.1113, 0.5844, 0.5365], ["O", 0.1106, 0.5854, 0.6555], ["O", 0.2277, 0.6753, 0.486]]}, "definitions": "The barrier for holes is the channel's valence edge less the insulator's, and that for electrons is the insulator's conduction edge less the channel's. By our own rule, the glass's valence edge passes over one filled level for every 20 anions, which in oxides usually puts it 0.2 to 0.7 eV under the highest, and with nitrogen can put it further. Its conduction edge passes over up to as many empty levels that are spread over fewer than ten atoms.", "run_times": ["r²SCAN and HSE06 on the channel's crystal in our DFT code (8 atoms): 279 s on 16 vCPUs (AMD EPYC).", "melt, quench and vibrations of the glass with PET-MAD, 6 runs (121 atoms): 2,472 to 2,570 s each on 4 vCPUs (AMD EPYC).", "r²SCAN relaxation of the glass in our DFT code, 6 runs (121 atoms): 271 to 536 s each on 16 vCPUs (AMD EPYC, Intel Xeon).", "levels of the glass in our DFT code, once with HSE06 and twice with dielectric-dependent PBE0, 6 runs (121 atoms): 306 to 722 s each on 16 vCPUs (AMD EPYC).", "melt and quench of the insulator on the channel with PET-MAD, 10 runs (265 atoms): 557 to 1,673 s each on 16 vCPUs (AMD EPYC, Intel Xeon).", "r²SCAN relaxation of the stack in our DFT code, 10 runs (265 atoms): 270 to 821 s each on 16 vCPUs (AMD EPYC, Intel Xeon)."]}